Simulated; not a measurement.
{"formula": "HgCd3Se4", "space_group": "Pmn2_1", "property": "spin–orbit splittings at the band edges", "method": {"name": "r²SCAN with spin–orbit coupling", "program": "dft", "known_error": "In our tests on 11 semiconductors with no atom heavier than tellurium, r²SCAN's split-off energies were typically 5% under the measured ones (in Carrier and Wei, arXiv:cond-mat/0403409), while its gaps are usually too narrow, and its spin splittings have had only one test against measurement (Sakano et al., arXiv:1205.3005)."}, "notes": ["The bands, and so the gap, were made self-consistent with spin–orbit coupling, with no atom moved.", "The remaining notes are on the crystal's structure and ground state.", "Without spin–orbit coupling, a narrow gap in r²SCAN+rVV10 of a compound of Sb, Te, Hg or Tl can be too wide as well as too narrow.", "With spin–orbit coupling a gap in r²SCAN+rVV10 is usually too narrow, so it needn't be nearer the real one than the gap without."], "caution": "Some of these results are doubtful; see the notes after them.", "values": {"r²SCAN_gap_without_the_coupling_eV": 0.69, "r²SCAN_gap_with_the_coupling_eV": 0.58, "valence_top_at": "Γ", "conduction_bottom_at": "Γ", "valence_split_off_energy_eV": 0.32, "valence_spin_splitting_meV": 0, "valence_spin_splitting_coefficient_α_eV_Å": "under 0.05", "conduction_spin_splitting_meV": 0, "conduction_spin_splitting_coefficient_α_eV_Å": 0.14}, "structure": {"cell": {"a": 8.643, "b": 7.488, "c": 7.061}, "sites": [["Hg", "2a", 0, 0.1661, 0], ["Cd", "2a", 0, 0.8335, 0.5008], ["Cd", "4b", 0.25, 0.6665, 0.0006], ["Se", "2a", 0, 0.1665, 0.6222], ["Se", "2a", 0, 0.8311, 0.1261], ["Se", "4b", 0.2485, 0.6658, 0.626]], "relaxed_in": "r²SCAN+rVV10", "starting_structure": "a calculated one from the Alexandria database"}, "ground_state": {"method": "r²SCAN+rVV10", "program": "dft", "energy_above_hull_meV_per_atom": 11, "magnetic_order": "none"}, "notes_on_the_results": {"notes": ["r²SCAN's gap with the coupling, 0.58 eV, is well under HSE06's with spin–orbit coupling, 1.01, which can make the spin splittings many times too large.", "Without the coupling, the valence edge at Γ has three levels within 64 meV. With it, the second pair of levels there lies 36 meV lower than the first, and the third 343 meV lower. That fits one threefold level which the crystal field has split, with a split-off energy of 321 meV, though the levels' orbitals weren't examined.", "Without the coupling, the conduction edge isn't a threefold level that lies clear of the other bands, so it gets no split-off energy.", "Spins at the valence edge: the band's two branches lie within 1 meV of each other. Near Γ they have no splitting that is linear in k, or one with a coefficient under 0.05 eV Å. The fit gives about 0.011, which is too small to be resolved here.", "Spins at the conduction edge: the band's two branches lie within 1 meV of each other. Near Γ they part by 2αk, with a linear coefficient α of 0.14 eV Å across [0 0 1] and next to nothing along it. The spins circle round the point at right angles to k, in Rashba's pattern. Their component along any one axis makes up at most 52% of their squared length, with each direction of k weighted by its splitting squared. Rashba's pattern makes up 100% of the spins' squared length, with the same weights.", "The remaining notes are on the crystal's structure and ground state.", "The ground state's band edges weren't searched for again with spin–orbit coupling, so its gap with that may be too wide."]}, "run_times": {"this_property": ["r²SCAN single point, 2 runs (16 atoms): 14 s (24 k-points) and 29 s (96 k-points) on 4 vCPUs (AMD EPYC).", "r²SCAN single point with band energies (16 atoms, 54 k-points, bands at 90 k-points): 44 s on 16 vCPUs (AMD EPYC).", "r²SCAN single point with band energies (16 atoms, 54 k-points, bands at 4 k-points): 20 s on 4 vCPUs (AMD EPYC).", "r²SCAN+SOC single point with band energies (16 atoms, 36 k-points, with a search for the band edges over many further k-points): 4.0 min on 16 vCPUs (AMD EPYC).", "Together these used 80 vCPU-minutes."]}}